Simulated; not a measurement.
{"formula": "CdSnP2", "space_group": "I-42d", "property": "relaxed structure and ground state", "method": {"name": "vdW-DF3-opt2", "program": "VASP 6.6.1", "in_general": "The crystal is relaxed with density functional theory in VASP, a plane-wave PAW code, using vdW-DF3-opt2, a nonlocal van der Waals functional, with spin. DFT starts from a learned potential's guess (PET-MAD or PET-OMat) where that lies near the starting structure, and from the starting structure too where the guess goes far. A few collinear magnetic orders are tried wherever a moment survives, and the relaxation keeps the starting symmetry unless such an order lowers it. All this is at 0 K, for perfectly ordered crystals, without zero-point energy, spin–orbit coupling or a Hubbard U. VASP gives the energies, forces and stresses, and our own optimiser moves the atoms and the cell, with the stress corrected for the finite cutoff."}, "values": {"volume_Å3_per_atom": 25.59, "density_g_per_cm3": 4.75, "formation_energy_eV_per_atom": -0.085, "band_gap_eV": 0.23, "least_direct_gap_eV": 0.23, "magnetic_order": "none"}, "structure": {"cell": {"a": 5.931, "c": 11.636}, "sites": [["Cd", "4a", 0, 0, 0], ["Sn", "4b", 0, 0, 0.5], ["P", "8d", 0.2546, 0.25, 0.125]], "relaxed_in": "vdW-DF3-opt2", "starting_structure": "a calculated one from the Materials Project", "before_relaxation": {"space_group": "I-42d", "cell": {"a": 5.931, "c": 11.618}, "sites": [["Cd", "4a", 0, 0, 0], ["Sn", "4b", 0, 0, 0.5], ["P", "8d", 0.2582, 0.25, 0.125]]}}, "notes_on_the_results": {"notes": ["Relaxed CdSnP₂: space group I-42d, 8 atoms in the primitive cell, 25.59 Å³ per atom, 4.75 g/cm³", "Neighbours: Cd has 4 P at 2.57 Å [CdP₄ tetrahedron]. Sn has 4 P at 2.54 Å [SnP₄ tetrahedron]. P has 2 Sn at 2.54 Å and 2 Cd at 2.57 Å.", "Formation energy: −0.085 eV per atom, from hcp Cd (space group P6_3/mmc), white Sn (space group I4_1/amd; vdW-DF3-opt2 puts this form 13 meV per atom lower than grey Sn) and black P (space group Cmce; measured enthalpies start from red P or else from white P, which lies higher).", "Magnetism: no moments survive from a start with parallel spins.", "Band gap (vdW-DF3-opt2): 0.23 eV, direct, at Γ."]}, "run_times": {"this_calculation": ["VASP, vdW-DF3-opt2 single point, 3 runs (8 atoms): from 26 s (3×3×3 k-mesh, spin-polarised, light settings) to 70 s (128 k-points) on 16 vCPUs, summing to 2.6 min.", "The learned potential PET-OMat, finite-difference Hessian to precondition DFT's relaxation (8 atoms): 11 s on 4 vCPUs (AMD EPYC).", "VASP, vdW-DF3-opt2 relaxation (8 atoms, 75 k-points, 3 steps): 1.9 min on 16 vCPUs (Intel Xeon).", "VASP, vdW-DF3-opt2 single point with band energies (8 atoms, 5×5×5 k-mesh, bands at 76 k-points): 2.3 min on 16 vCPUs (Intel Xeon).", "Together these used 1.8 vCPU-hours."]}}